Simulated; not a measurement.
{"step": "C2H4* → 2 CH2*", "face": "Ti₅Si₃(0001)", "about": "Part of a network of reactions for the thermal atomic layer deposition of Ti5Si3 on itself. The slab was cut from the crystal at rev-vdW-DF2's lattice (a = 7.444, c = 5.105 Å), and is 7.7 Å thick, with its lowest 53% of atoms held and Si and Ti outermost. In rev-vdW-DF2 it had the lowest surface energy of 13 endings of 3 low-index faces that aren't polar, each in its smallest cell, at chemical potentials midway between those of the film's equilibria with its two neighbouring solids. It's a magnet in rev-vdW-DF2, with up to 0.3 μB on an atom, and the learned potentials that proposed its structures take no spin. In rev-vdW-DF2's tests of this slab with Cl, CO and an adatom, a finer k-mesh than the energies' moved an energy of adsorption by up to 0.005 eV (0.2%), and more held layers by 0.08 eV (3.8%), where the percentages are of those energies' mean size. The moments lie in the slab's held underside, and the calculated crystal has none. They vary by a few μB a cell with the method and the k-mesh, at little cost in energy. r²SCAN+rVV10 would make the clean slab a stronger magnet, and 10 meV an atom lower than without spin, but that state isn't used.", "method": "Plane-wave PAW DFT in our DFT code. rev-vdW-DF2 made the structures and vibrations, from starts that learned potentials proposed, and r²SCAN+rVV10, optB88-vdW and RPBE are single points on those structures. optB88-vdW is close kin to rev-vdW-DF2, so their agreement shows little, and RPBE has no dispersion, so it binds large fragments too weakly. A star marks what is adsorbed. Each fragment is alone in its cell on a clean face, where a film that grows is crowded and rough. Energies are electronic, with no zero-point energy unless they say so. The slab is Ti54Si36, with its lowest 48 atoms held, in a cell of 1.44 nm² by 22.5 Å, with a dipole correction. Its k-mesh is 2×2 shifted for structures and 3×3 shifted for energies, which are extrapolated from a Gaussian smearing of 0.2 eV. Each energy had a search for lower electronic states. rev-vdW-DF2's also tested for a magnet, and the other methods have spin only where it found one. Wavenumbers are with the slab held still, so by the reduced mass the stretch of a bond to one of its atoms is too low, by up to about half where that atom is much the lighter. Reactants and products are each at their lowest found, and apart, from runs that aren't among those timed here. Free molecules and solids were relaxed in rev-vdW-DF2 too, in cells and meshes of their own, and each method has one cutoff for them and the slab. Atoms count as bonded within 1.22 times the sum of their covalent radii plus 0.1 Å, and hollows of different stacking aren't told apart.", "search": "The learned potential PET-MAD began 18 scans and 40 guesses with the bonds half made, and refined the lowest, which it also tried at 24 other places. Another learned potential climbed from 32 copies of the lowest tops. DFT tried 2 of the lowest paths, and a lower one may exist. Moves between sites and conformers are taken to be faster than the step. One calculator jumped between all these structures, which is the likely cause of any warning on its trajectory's energy.", "known_errors": ["Against 15 barriers of small molecules on Ru, Rh, Ir and NiAl, derived from measurements (three are those of functionals that match molecular beams, one of them RPBE), the mean absolute error was 0.41 eV (46% of the mean size) in rev-vdW-DF2, 0.50 (55%) in r²SCAN+rVV10, 0.35 (39%) in optB88-vdW and 0.16 (18%) in RPBE. On average rev-vdW-DF2 put the 7 from the gas 0.56 eV (77%) too low, the 5 splittings on the surface 0.29 eV (31%) too low and the 3 recombinations 0.28 eV (22%) too high. In rev-vdW-DF2, 29 differences between them of over 0.2 eV (0.87 on average) were 58% off, and 86% had the right sign. So rev-vdW-DF2 missed our pass mark (0.2 eV and 25%, with differences under 50% off and 85% right in sign). RPBE met it. Trends between faces are barely tested. No measured case had a halogen, a precursor or a large ligand, or was on Mo or a silicide.", "A random 162 steps were searched again on PET-MAD alone, about three times as hard and from another seed. In rev-vdW-DF2 its top was over 0.1 eV lower (about 14% of a typical barrier) in 24, and that much higher in 11. Only 10 of the lower ones were converged saddles that lead to the products, and those were at most 0.5 eV lower.", "As a test of the program alone, VASP made r²SCAN+rVV10 single points on the same structures for 1099 steps of smaller fragments without spin. Its barriers differed from our DFT code's by a mean 0.004 eV (0.6% of their mean size), and by at most 0.03."], "outcome": "The top is a saddle that was converged on DFT's forces, with a negative curvature along its mode. DFT relaxations from its two sides gave the structures before and after it. Those could stop at 0.05 eV/Å, so either may be a shelf and no true minimum.", "top_above_the_reactants_eV": {"rev-vdW-DF2": 1.24, "r²SCAN+rVV10": 1.32, "optB88-vdW": 1.25, "RPBE": 1.36, "range": "0.12 eV, 9% of their mean size (0.08 eV without RPBE)"}, "top_above_the_free_molecule_eV": {"rev-vdW-DF2": -0.71, "r²SCAN+rVV10": -0.79, "optB88-vdW": -0.61, "RPBE": 0.29, "range": "1.08 eV, 180% of their mean size (0.18 eV without RPBE)", "signs": "differ, but only by RPBE's"}, "reaction_energy_eV": {"rev-vdW-DF2": -0.51, "r²SCAN+rVV10": -0.52, "optB88-vdW": -0.42, "RPBE": -0.17, "range": "0.35 eV, 86% of their mean size (0.10 eV without RPBE)", "signs": "agree"}, "rates": {"about": "By transition-state theory, at kT/h over the highest in free energy of the top and the two sides, with no tunnelling, diffusion or count of equivalent paths. Where two fragments meet, a constant is per site, and is to be multiplied by both coverages. The adsorbate's atoms vibrate harmonically on a rigid slab, with imaginary modes and those under 50 cm⁻¹ raised to that, which understates the entropy of what is loosely bound.", "°C": [200, 300, 400], "forward": {"rev-vdW-DF2_zero_point_change_to_the_top_eV": -0.11, "rev-vdW-DF2_prefactor_over_the_top_at_300_°C_per_s": "1.2e+13", "log10_rate_constant_per_s": {"rev-vdW-DF2": [1.0, 3.2, 4.7], "r²SCAN+rVV10": [0.1, 2.5, 4.1], "optB88-vdW": [0.8, 3.1, 4.6], "RPBE": [-0.3, 2.1, 3.8], "range": [1.3, 1.1, 0.9], "range_without_RPBE": [0.9, 0.7, 0.6]}}, "backward": {"rev-vdW-DF2_zero_point_change_to_the_top_eV": 0.06, "rev-vdW-DF2_prefactor_over_the_top_at_300_°C_per_s": "1.6e+12", "log10_rate_constant_per_s": {"rev-vdW-DF2": [-7.0, -3.7, -1.3], "r²SCAN+rVV10": [-8.0, -4.5, -2.1], "optB88-vdW": [-6.2, -3.0, -0.8], "RPBE": [-4.8, -1.8, 0.2], "range": [3.2, 2.7, 2.3], "range_without_RPBE": [1.8, 1.5, 1.3]}}, "from_the_gas": {"about": "Of an ideal gas that is trapped at every collision, and then either leaves or takes this step, on 15 sites a nm².", "collisions_per_site_and_s_at_10_Pa": [15000.0, 14000.0, 13000.0], "log10_chance_per_collision": {"rev-vdW-DF2": [0.0, 0.0, 0.0], "r²SCAN+rVV10": [0.0, 0.0, 0.0], "optB88-vdW": [0.0, 0.0, 0.0], "RPBE": [-6.1, -5.6, -5.3], "range": [6.1, 5.6, 5.3], "range_without_RPBE": [0.0, 0.0, 0.0]}}}, "in_rev-vdW-DF2": {"apart": {"C2H4*": "C to 1 Ti; C to 3 Ti; H to 1 Ti (×2)", "CH2*": "C to 3 Ti; H to 1 Ti (×2)"}, "along_the_path": {"before": {"eV_against_the_top_on_the_structures_mesh": -1.07, "parting_C1–C4_Å": 1.52, "bonded": "C to 3 Ti; H to 1 Ti (×2); C to 1 Si and 1 Ti"}, "top": {"eV_against_the_top_on_the_structures_mesh": 0.0, "parting_C1–C4_Å": 2.28, "bonded": "C to 3 Ti; H to 1 Ti; C to 1 Si and 1 Ti"}, "after": {"eV_against_the_top_on_the_structures_mesh": -0.5, "parting_C1–C4_Å": 3.38, "bonded": "C to 1 Si and 2 Ti; H to 1 Ti; C to 1 Si and 1 Ti"}}, "at_the_top": {"bonds_to_the_slab_Å": {"C1–Ti(s)": [2.15, 2.16, 2.39], "H3–Ti(s)": [2.1], "C4–Si(s)": [2.0], "C4–Ti(s)": [2.06]}, "own_bonds_Å": {"C1–H2": 1.11, "C1–H3": 1.12, "C4–H5": 1.09, "C4–H6": 1.12}, "bader_charge_e": -1.54, "bader_charges_e": {"C1": -0.76, "H2": 0.03, "H3": -0.01, "C4": -0.87, "H5": 0.05, "H6": 0.01}, "work_function_eV": {"clean": 4.54, "with_it": 4.28}, "d_band_centre_of_the_bonded_atoms_when_clean_eV": 0.95, "moment_of_the_cell_μB": {"clean": 2.07, "with_it": 0.92}, "largest_move_of_a_slab_atom_Å": 0.22, "wavenumbers_cm-1": "391i 206 247 330 386 400 571 599 629 656 783 882 1316 1347 2739 2765 2866 3074", "structure_Å": "C1 0.00 0.00 1.15; H2 0.36 -0.75 1.89; H3 -0.81 0.53 1.71; C4 1.01 1.99 1.59; H5 0.35 2.13 2.46; H6 2.07 2.16 1.90; Ti(s) 0.31 -1.63 -0.22; Ti(s) -1.31 0.94 -0.28; Ti(s) 1.82 1.01 -0.02; Si(s) 0.34 3.08 0.04"}}, "notes": ["No barrier was sought between the gas and its adsorbed state."], "doubts": ["Some of these results are doubtful; see the notes after them."], "notes_on_the_results": {"doubts": ["C2H4* has no spin in r²SCAN+rVV10, which would make the slab a stronger magnet. Its energy includes rev-vdW-DF2's change with spin less the clean slab's, of -0.02 eV.", "C2H4* had the program's warning on its electronic state: unconfirmed state.", "CH2* has no spin in r²SCAN+rVV10, which would make the slab a stronger magnet. Its energy includes rev-vdW-DF2's change with spin less the clean slab's, of -0.01 eV.", "CH2* had the program's warning on its electronic state: unconfirmed state.", "The top has no spin in r²SCAN+rVV10, which would make the slab a stronger magnet. Its energy includes rev-vdW-DF2's change with spin less the clean slab's, of -0.02 eV.", "The top had the program's warning on its electronic state: unconfirmed state."]}, "run_times": ["a search for a fragment's poses with the learned potential PET-MAD (96 atoms): 253 s on 16 vCPUs (Intel Xeon).", "a search for a step's saddles with the learned potential PET-MAD (96 atoms): 723 s on 16 vCPUs (AMD EPYC).", "rev-vdW-DF2 search for a saddle and its ends in our DFT code, with the learned potential PET-MAD choosing the steps (96 atoms): 2,170 s on 16 vCPUs (AMD EPYC).", "rev-vdW-DF2 relaxation of a slab in our DFT code (90 atoms): 360 s on 16 vCPUs (AMD EPYC).", "rev-vdW-DF2 single point on a slab in our DFT code, with a search for lower electronic states, 5 runs (90 to 96 atoms): 62 to 2,087 s each on 16 vCPUs (AMD EPYC, Intel Xeon).", "r²SCAN+rVV10 single point on a slab in our DFT code, with a search for lower electronic states, 2 runs (90 to 96 atoms): 187 to 192 s each on 16 vCPUs (AMD EPYC, Intel Xeon).", "optB88-vdW single point on a slab in our DFT code, with a search for lower electronic states, 2 runs (90 to 96 atoms): 1,603 to 1,945 s each on 16 vCPUs (Intel Xeon).", "RPBE single point on a slab in our DFT code, with a search for lower electronic states, 2 runs (90 to 96 atoms): 799 to 1,439 s each on 16 vCPUs (AMD EPYC, Intel Xeon).", "searches for saddles and their ends with a learned potential, and not DFT (96 atoms): 14 s on one shared H100.", "rev-vdW-DF2 force constants of an adsorbate by finite differences in our DFT code (96 atoms): 1,901 s on 16 vCPUs (Intel Xeon)."]}